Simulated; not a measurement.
{"formula": "Ba6Ag3Zn", "space_group": "P2_1/m", "property": "electric field gradients and quadrupole couplings", "method": {"name": "r²SCAN", "program": "dft", "known_error": "In our tests on 74 crystals, none a known magnet or with a U, 83 quadrupole couplings lay typically 10% from the measured ones, but small ones can be far off, and in four salts with nearly degenerate d orbitals Fe's Mössbauer splittings were mostly 1.6 to 3 times too large."}, "notes": ["The gradients are for atoms at rest. Vzz is the tensor's principal value of largest size. A coupling is the size of eQVzz/h, for the isotope's tabulated quadrupole moment Q (Stone, IAEA, INDC(NDS)-0833, 2021). A site's number counts its element's sites in the structure's order.", "The gradients are those of the magnetic state, whose order, uneven filling of the orbitals or slight distortion can give a site a gradient or an asymmetry that the structure's symmetry forbids. Where it makes a site's atoms differ, the largest is given. An NQR line leaves out the hyperfine field of that order, which would split it.", "The remaining notes are on the crystal's structure and ground state.", "r²SCAN can give a metal moments that are too large, or that the real one lacks, and can choose the wrong order."], "caution": "Some of these results are doubtful; see the notes after them.", "values": {"sites": {"Ba1": {"Vzz_1e21_V_per_m2": -2.35, "asymmetry": 1.0, "isotope": "137Ba", "quadrupole_coupling_size_MHz": 13.4, "highest_NQR_line_MHz": 7.75}, "Ba2": {"Vzz_1e21_V_per_m2": null}, "Ba3": {"Vzz_1e21_V_per_m2": 4.14, "asymmetry": 0.26, "isotope": "137Ba", "quadrupole_coupling_size_MHz": 23.6, "highest_NQR_line_MHz": 11.9}, "Ba4": {"Vzz_1e21_V_per_m2": 4.1, "asymmetry": 0.12, "isotope": "137Ba", "quadrupole_coupling_size_MHz": 23.4, "highest_NQR_line_MHz": 11.7}, "Ba5": {"Vzz_1e21_V_per_m2": null}, "Ba6": {"Vzz_1e21_V_per_m2": 5.48, "asymmetry": 0.7, "isotope": "137Ba", "quadrupole_coupling_size_MHz": 31.3, "highest_NQR_line_MHz": 16.9}, "Ag1": {"Vzz_1e21_V_per_m2": -4.58, "asymmetry": 0.07}, "Ag2": {"Vzz_1e21_V_per_m2": 6.51, "asymmetry": 0.37}, "Ag3": {"Vzz_1e21_V_per_m2": -5.15, "asymmetry": 0.29}, "Zn": {"Vzz_1e21_V_per_m2": -2.17, "asymmetry": 0.22, "Vzz_axis": "at 53° to its shortest bond (to Ag)", "isotope": "67Zn", "quadrupole_coupling_size_MHz": 6.4, "highest_NQR_line_MHz": 1.9}}}, "structure": {"cell": {"a": 12.921, "b": 4.72, "c": 15.398, "beta": 112.76}, "sites": [["Ba", "2e", 0.02, 0.25, 0.39], ["Ba", "2e", 0.0589, 0.25, 0.9025], ["Ba", "2e", 0.3942, 0.25, 0.5807], ["Ba", "2e", 0.6561, 0.25, 0.9048], ["Ba", "2e", 0.6652, 0.25, 0.2001], ["Ba", "2e", 0.7387, 0.25, 0.6805], ["Ag", "2e", 0.1705, 0.25, 0.1505], ["Ag", "2e", 0.4335, 0.25, 0.9768], ["Ag", "2e", 0.8069, 0.25, 0.4684], ["Zn", "2e", 0.4219, 0.25, 0.2732]], "relaxed_in": "r²SCAN", "starting_structure": "a calculated one from the Alexandria database"}, "ground_state": {"method": "r²SCAN", "program": "dft", "energy_above_hull_meV_per_atom": 54, "magnetic_order": "ferromagnetic", "kind_of_order_is_decided_in_this_method": false}, "notes_on_the_results": {"notes": ["In 10²¹ V/m², Vzz comes out as +1.94 (asymmetry 0.89) at Ba2 and −3.41 (asymmetry 0.18) at Ba5. That isn't given as a value, since it changes much with the k-points.", "At Ba1, Ba3, Ba4, Ba6, Ag1, Ag2 and Ag3, a coarser mesh of k-points may change the gradient by up to a quarter, or by 0.04 × 10²¹ V/m² where it is small.", "Where the asymmetry is near 1, Vzz's sign and axis say little.", "The remaining notes are on the crystal's structure and ground state.", "The magnetic order is undecided, since no order with opposed spins was tried."]}, "run_times": {"this_property": ["r²SCAN single point with electric field gradients, with its SCF unconverged (20 atoms, 216 k-points, spin-polarised): 21 min on 16 vCPUs (Intel Xeon).", "r²SCAN single point with electric field gradients, 2 runs (20 atoms, spin-polarised): 7.4 min (120 k-points) and 32 min (216 k-points) on 32 vCPUs (Intel Xeon).", "Together these used 27 vCPU-hours."]}}